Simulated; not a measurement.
{"formula": "Mn2FeF8", "space_group": "I-42m", "property": "electric field gradients and quadrupole couplings", "method": {"name": "r²SCAN+U (U = 1.7 eV on Mn and 2.5 eV on Fe)", "program": "dft", "known_error": "In our tests on 74 crystals, none a known magnet or with a U, 83 quadrupole couplings lay typically 10% from the measured ones, but small ones can be far off, and in four salts with nearly degenerate d orbitals Fe's Mössbauer splittings were mostly 1.6 to 3 times too large."}, "notes": ["The gradients are for atoms at rest. Vzz is the tensor's principal value of largest size. A coupling is the size of eQVzz/h, for the isotope's tabulated quadrupole moment Q (Stone, IAEA, INDC(NDS)-0833, 2021). A site's number counts its element's sites in the structure's order.", "The gradients are those of the magnetic state, whose order, uneven filling of the orbitals or slight distortion can give a site a gradient or an asymmetry that the structure's symmetry forbids. Where it makes a site's atoms differ, the largest is given. An NQR line leaves out the hyperfine field of that order, which would split it.", "The remaining notes are on the crystal's structure and ground state.", "r²SCAN+U can choose the wrong magnetic order, or give one to a crystal that really has none."], "caution": "Some of these results are doubtful; see the notes after them.", "values": {"sites": {"Mn": {"Vzz_1e21_V_per_m2": -2.55, "asymmetry": 0.82, "Vzz_axis": "at right angles to c", "isotope": "55Mn", "quadrupole_coupling_size_MHz": 20.4, "highest_NQR_line_MHz": 5.55}, "Fe": {"Vzz_1e21_V_per_m2": 9.27, "asymmetry": 0.0}, "F1": {"Vzz_1e21_V_per_m2": 10.6, "asymmetry": 0.67}, "F2": {"Vzz_1e21_V_per_m2": 12.5, "asymmetry": 0.08}}}, "structure": {"cell": {"a": 4.714, "c": 11.125}, "sites": [["Mn", "4e", 0, 0, 0.3243], ["Fe", "2a", 0, 0, 0], ["F", "8i", 0.2086, 0.2086, 0.185], ["F", "8i", 0.2372, 0.2372, 0.4385]], "relaxed_in": "r²SCAN+U (U = 1.7 eV on Mn and 2.5 eV on Fe)", "starting_structure": "a calculated one from the Open Quantum Materials Database"}, "ground_state": {"method": "r²SCAN+U", "program": "dft", "energy_above_hull_meV_per_atom": 66, "magnetic_order": "ferrimagnetic", "kind_of_order_is_decided_in_this_method": false}, "notes_on_the_results": {"notes": ["By Löwdin's projections, Mn's d orbitals hold 4.97 electrons, and dxy + dx²−y² − (dxz + dyz)/2 − dz² is −0.12, with z along the axis of Vzz. These counts move charge from anions to cations, so they compare only between sites with like neighbours, and to about 0.03 electron. A positive imbalance makes Vzz more positive, but uneven p orbitals, which aren't counted, often outweigh it.", "At Fe, F1 and F2, a coarser mesh of k-points may change the gradient by up to a quarter, or by 0.04 × 10²¹ V/m² where it is small.", "Where the asymmetry is near 1, Vzz's sign and axis say little.", "The remaining notes are on the crystal's structure and ground state.", "The electrons with a U may settle in several states, and this is the lowest that a search found in this cell.", "The ground state's Fermi level lies about 0.5 eV below a gap of about 0.9 eV, with 1 hole between them for every 11 atoms.", "The crystal comes out as a metal with its U, which suits insulators: a U favours moments, and an order of charges or orbitals that would open a gap can be missed."]}, "run_times": {"this_property": ["r²SCAN+U single point with electric field gradients, 2 runs (11 atoms, spin-polarised): 41 s (864 k-points) and 56 s (1,600 k-points) on 16 vCPUs (AMD EPYC).", "r²SCAN+U single point (11 atoms, 864 k-points, spin-polarised): 44 s on 16 vCPUs (AMD EPYC).", "Together these used 38 vCPU-minutes."]}}